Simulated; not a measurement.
{"formula": "Zn2Ge2As3P", "space_group": "C2", "property": "second-order optical susceptibility", "method": {"name": "r²SCAN perturbation theory to third order, for the electrons at low frequency with the ions held", "program": "The DFT code, with our own scripts for the figures over directions", "known_error": "In our tests on CdTe, ZnGeP₂, GaAs and ZnO, whose gaps in r²SCAN are under 1.5 eV, the largest entries were 1.2, 1.2, 1.35 and 3.2 times those measured with infrared light (ZnO's by Zu et al., arXiv:2304.14532), and a smaller entry was far rougher."}, "notes": ["The response has local fields but no excitons, and keeps r²SCAN's own gap, which is about 0.9 eV on its k-mesh, though a mesh can miss the band edges.", "d is half of χ⁽²⁾, in Voigt's notation with x along a, y along b and z normal to both. Symmetry, and Kleinman's at low frequency, gives the entries that aren't listed, and all change sign in the inverted crystal.", "A powder's d is Kurtz and Perry's root mean square over orientations, which ignores phase matching. The largest d is a size, without its sign.", "A direction in square brackets is a lattice vector's."], "values": {"powder_d_pm_per_V": 144, "largest_d_with_pump_and_harmonic_polarised_alike_pm_per_V": 209, "light_polarised_for_that_d": "along [1 2 −1]", "d_pm_per_V": {"d16": -141, "d23": 123, "d14": 106, "d22": -12.0}, "refractive_indices_for_light_polarised": {"along b": 3.523, "at θ = 10° from z and φ = 180° from x": 3.523, "at θ = 80° from z and φ = 0° from x": 3.595}, "miller_ratio_pm_per_V": 0.092}, "structure": {"cell": {"a": 12.393, "b": 5.625, "c": 5.605, "beta": 116.63}, "sites": [["Zn", "4c", 0.1208, 0, 0.8612], ["Ge", "4c", 0.1236, 0.4862, 0.3786], ["As", "2a", 0, 0.7392, 0], ["As", "4c", 0.2499, 0.2404, 0.2488], ["P", "2b", 0, 0.2484, 0.5]], "relaxed_in": "r²SCAN", "starting_structure": "a calculated one from the Open Quantum Materials Database"}, "ground_state": {"method": "r²SCAN", "program": "dft", "energy_above_hull_meV_per_atom": 3, "magnetic_order": "none"}, "notes_on_the_results": {"notes": ["Miller's ratio is the powder's d over the cube of the mean linear susceptibility. The run bounds its own numerical error at 0.12 pm/V in an entry of d.", "The remaining notes are on the crystal's structure and ground state.", "At its size, the gap in r²SCAN is typically 20 to 40% too narrow, by our tests, and can be under half the real one."]}, "run_times": {"this_property": ["r²SCAN DFPT Raman tensors and χ⁽²⁾ with their ground state (8 atoms, 4×4×4 k-mesh, 8×8×8 k-mesh for the density and further k-points of its own for the field's response): 39 min on 16 vCPUs (AMD EPYC)."]}}